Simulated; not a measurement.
{"formula": "MnPoI6", "space_group": "P-31m", "property": "relaxed structure and formation energy", "method": {"name": "r²SCAN+U+rVV10 (U = 1.7 eV on Mn)", "program": "our DFT code", "known_error": "On oxides and halides with a U in our tests, it missed measured formation enthalpies by 0.03 eV per atom and volumes by 2% on average."}, "notes": ["DFT took every step of the relaxation. No distortion of lower symmetry was looked for, except any that an order of spins or orbitals brings, so the crystal may be unstable against one.", "The values with spin–orbit coupling rest on a further run, with no atom moved and the spins started along c. All the others leave it out. In our tests on six compounds, our DFT code and VASP differed by 0.01 eV per atom on average in the coupling's effect on the formation energy.", "The hull is built from a list of measured and predicted phases of these elements, in the same method. Most of those were relaxed by a learned potential and then loosely by DFT, which in a few left the potential's cell as it was.", "The energies of the metals with a U, and of O₂, F₂ and Cl₂, each have a shift that is fitted to measured formation enthalpies.", "The density takes Po's mass number as 209.", "Nearly all the compounds of Po from which the hull is built are copies of like elements' compounds, so a missing competing phase is likelier than usual.", "Polonium has no stable isotope, so this crystal is radioactive.", "Its gap is called direct or indirect in the zone of the magnetic cell, which is twice as large as the crystal's primitive cell and folds its bands.", "Without spin–orbit coupling, the gap in r²SCAN+U+rVV10 of a compound of Pb, Bi or Po can be far wider than the real one, as it is in PbTe and Bi₂Te₃.", "With spin–orbit coupling a gap in r²SCAN+U+rVV10 is usually too narrow, so it needn't be nearer the real one than the gap without.", "r²SCAN+U+rVV10 can choose the wrong magnetic order, or give one to a crystal that really has none."], "caution": "Some of these results are doubtful; see the notes after them.", "structure": {"cell": {"a": 7.235, "c": 7.203}, "sites": [["Mn", "1a", 0, 0, 0], ["Po", "1b", 0, 0, 0.5], ["I", "6k", 0.3267, 0, 0.242]], "relaxed_in": "r²SCAN+U+rVV10 (U = 1.7 eV on Mn)", "before_relaxation": {"source": "a guess, made by putting other elements into another crystal's structure, with its cell estimated from like compounds, by learned potentials and a fit to DFT's volumes", "space_group": "C2/m", "cell": {"a": 7.363, "b": 12.661, "c": 7.875, "beta": 92.12}, "sites": [["Mn", "2a", 0, 0, 0], ["Po", "2c", 0, 0, 0.5], ["I", "4i", 0.3018, 0, 0.7708], ["I", "8j", 0.1512, 0.1523, 0.2403]]}}, "values": {"formation_energy_eV_per_atom": -0.428, "energy_above_hull_meV_per_atom": 34, "band_gap_eV": 1.86, "gap_is_direct": false, "least_direct_gap_eV": 1.9, "density_g_per_cm3": 5.22, "volume_Å3_per_atom": 40.81, "magnetic_order": "antiferromagnetic", "kind_of_order_is_decided_in_this_method": true, "net_moment_μB_per_formula_unit": 0.0, "formation_energy_with_spin_orbit_eV_per_atom": -0.374, "band_gap_with_spin_orbit_eV": 0.62, "dimensions_of_bonding": 1, "is_polar": false, "nearest_neighbours_Å": {"Mn–I": 2.94, "Po–I": 3.01}, "neighbours": {"Mn": "6 I at 2.94 Å [MnI₆ octahedron]", "Po": "6 I at 3.01 Å [PoI₆ octahedron, angles 86 to 94°]", "I": "1 Mn at 2.94 Å and 1 Po at 3.01 Å (Mn–I–Po 75°)"}, "shortest_distances_of_other_pairs_Å": {"Mn–Po": 3.6}, "lowest_mixture_of_other_formulas": [{"formula": "PoI4", "space_group": "C2/c", "share_of_atoms": 0.625, "formation_energy_eV_per_atom": -0.23, "structure_is_by_analogy": true}, {"formula": "MnI2", "space_group": "P-3m1", "share_of_atoms": 0.375, "formation_energy_eV_per_atom": -0.848, "structure_is_from": "the Materials Project"}], "energy_above_that_mixture_meV_per_atom": 34}, "notes_on_the_results": {"notes": ["The crystal's relaxation began in space group C2/m with 8 atoms in the primitive cell, and ended within 0.03 Å of the higher symmetry of space group P-31m.", "Through its 6 I, Mn shares faces with 2 Po. Through its 6 I, Po shares faces with 2 Mn.", "The strongest bonds, judged by their lengths, form chains, and the shortest contact between those is I–I at 4.22 Å.", "The formation energy is relative to Mn's fitted energy, simple cubic Po and solid I₂.", "No other structure of this formula was found to lie lower.", "The spins lie 7.2 Å or more apart and hardly couple, so they would be paramagnetic at all but the lowest temperatures.", "Occupations of the d shells' natural orbitals, out of 1 for each spin, with U = 1.7 eV on Mn: Mn, majority 1.00 × 5 and minority 0.11 × 2, 0.02 × 3.", "Its band edges weren't searched for again with spin–orbit coupling, so its gap with that may be too wide."]}, "run_times": {"relaxation_and_ground_state": ["Our DFT code, r²SCAN+U+rVV10 single point, 4 runs (8 atoms, spin-polarised): from 43 s (32 k-points, light settings) to 1.7 min (36 k-points) on 4 vCPUs (Intel Xeon), summing to 4.4 min.", "Our DFT code, r²SCAN+U+rVV10 single point, 10 runs (spin-polarised, light settings): from 11 s (8 atoms, 84 k-points) to 84 s (16 atoms, 48 k-points) on 16 vCPUs, summing to 7.3 min.", "Our DFT code, r²SCAN+U+rVV10 relaxation, 7 runs (spin-polarised): from 40 s (16 atoms, 60 k-points, 2 steps) to 9.8 min (16 atoms, 16 k-points, 26 steps) on 16 vCPUs, summing to 28 min.", "Our DFT code, r²SCAN+U+rVV10 single point with band energies, 5 runs (16 atoms, spin-polarised): from 43 s (12 k-points, bands at 10 k-points) to 2.3 min (60 k-points, bands at 45 k-points) on 16 vCPUs (Intel Xeon), summing to 7.9 min.", "Our DFT code, r²SCAN+U+rVV10+SOC single point with band energies (16 atoms, 12 k-points, bands at 10 k-points): 6.4 min on 16 vCPUs (Intel Xeon).", "Together these used 13 vCPU-hours."]}}